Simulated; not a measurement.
{"formula": "Ba2Pd6Bi", "space_group": "C2/m", "property": "electric field gradients and quadrupole couplings", "method": {"name": "r²SCAN", "program": "our DFT code", "known_error": "In our tests on 74 crystals, 83 quadrupole couplings of various elements lay typically 10% from the measured ones, and within 25% four times in five, though small ones can be far off."}, "notes": ["The gradients are for atoms at rest. Vzz is the tensor's principal value of largest size. A coupling is the size of eQVzz/h, for the isotope's tabulated quadrupole moment Q (Stone, IAEA, INDC(NDS)-0833, 2021, and for Bi arXiv:2503.19488). A site's number counts its element's sites in the structure's order. The gradients are calculated with harder PAW data than usual, which can change the gradients at elements other than Bi by about a tenth.", "Spin–orbit coupling is left out, which can move the gradients at and beside Bi. In our tests it moved some heavy elements' by next to nothing, and Bi's in Bi₂Se₃ by over half."], "caution": "Some of these results are doubtful; see the notes after them.", "values": {"sites": {"Ba": {"Vzz_1e21_V_per_m2": 3.24, "asymmetry": 0.53, "isotope": "137Ba", "quadrupole_coupling_size_MHz": 18.5, "highest_NQR_line_MHz": 9.67}, "Pd1": {"Vzz_1e21_V_per_m2": -5.64, "asymmetry": 0.98, "isotope": "105Pd", "quadrupole_coupling_size_MHz": 90.0, "highest_NQR_line_MHz": 23.9}, "Pd2": {"Vzz_1e21_V_per_m2": -7.65, "asymmetry": 0.79, "isotope": "105Pd", "quadrupole_coupling_size_MHz": 122, "highest_NQR_line_MHz": 33.4}, "Bi": {"Vzz_1e21_V_per_m2": -3.95, "asymmetry": 0.61, "Vzz_axis": "at 79° to its shortest bond (to Pd)", "isotope": "209Bi", "quadrupole_coupling_size_MHz": 40.3, "highest_NQR_line_MHz": 6.51}}}, "structure": {"cell": {"a": 10.656, "b": 6.009, "c": 6.418, "beta": 105.27}, "sites": [["Ba", "4i", 0.3687, 0, 0.1911], ["Pd", "4i", 0.1183, 0, 0.6591], ["Pd", "8j", 0.1506, 0.2675, 0.3197], ["Bi", "2a", 0, 0, 0]], "relaxed_in": "r²SCAN", "starting_structure": "a calculated one from the Alexandria database"}, "ground_state": {"method": "r²SCAN", "program": "our DFT code", "energy_above_hull_meV_per_atom": 65, "magnetic_order": "none"}, "notes_on_the_results": {"notes": ["At Bi, a coarser mesh of k-points changes the gradient by 6%.", "By Löwdin's projections, Bi's p orbital along the axis of Vzz holds 1.09 electrons, and the two across it 1.08 each on average. These counts move charge from anions to cations, so they compare only between sites with like neighbours, and to about 0.03 electron. In our tests an imbalance of under 0.2 electron followed the gradient poorly.", "The gradient at Pd1 and Pd2 is what is left of large parts that cancel. In our repeats of gradients over 0.3 × 10²¹ V/m² that passed our other checks, our DFT code's and VASP's sizes differed by over a quarter at 3 of 36 sites of Pd and 12 of 55 of Pt.", "At Ba, Pd1 and Pd2, a coarser mesh of k-points may change the gradient by up to a quarter, or by 0.04 × 10²¹ V/m² where it is small.", "Where the asymmetry is near 1, Vzz's sign and axis say little."]}, "run_times": {"this_property": ["Our DFT code, r²SCAN single point with electric field gradients, 2 runs (9 atoms, 800 eV cutoff): 65 s (1,080 k-points) and 83 s (2,156 k-points) on 16 vCPUs (AMD EPYC).", "Our DFT code, r²SCAN single point (9 atoms, 448 k-points): 20 s on 16 vCPUs (AMD EPYC).", "Together these used 45 vCPU-minutes."]}}